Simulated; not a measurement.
{"material": "amorphous Pb₂₉Zn₁₇La₁₀Te₄₄ oxide", "family": "optical oxide films and glasses", "design": {"base": "Te", "second": "Zn", "second_percent": 17, "third": "La", "third_percent": 10, "fourth": "Pb", "fourth_percent": 29}, "nominal_atomic_percent": {"La": 4.02, "O": 59.84, "Pb": 11.65, "Te": 17.67, "Zn": 6.83}, "method": "One cell of this glass, which learned potentials quenched from the melt and DFT then relaxed. One cell's values scatter about the glass's. Springs kept the hot anions from pairing. So fast a quench leaves more disorder than a real glass has, and the composition may really crystallise or unmix. VASP then calculated the cells in r²SCAN+rVV10 at one k-point, without spin. A cell counts as relaxed if no force is over 0.15 eV/Å. A learned potential proposes how the ions follow a strain or a field, and directions in which it slides are pinned. That can leave one cell's modulus a fifth too high. The moduli are Voigt's averages, an upper bound. Neighbours are counted within 1.32 times the cation's usual distance to its three nearest anions, and their means are over the cations. The mean bond length averages each kind of bond's median. The formation energy is from the elements' crystals and molecules, whose runs had their own cutoff and k-meshes, with no correction. The electrons' responses are plain r²SCAN's. The spectrum is of independent electrons on a finer mesh, with the empty bands raised by HSE06's shift. Tauc's line is fitted where α is 30,000 to 200,000 per cm, and no gap is given where it ends well below the cells' lowest transitions. The index is at 633 nm, from ε∞ in a finite field, with that spectrum's dispersion.", "check_against_measurements": {"summary": "Against measurements on dense films and bulk glasses of oxides and oxynitrides, this method's mean error, and its root-mean-square error in a change, were: density 1% low and 5% (45 cases); Young's modulus 18% low and 21% (29 cases); index 1% high and 3% (34 cases); dielectric constant κ 3% low and 37% (76 cases); Tauc gap 13% low and 23% (31 cases, and 1 with no value). Over amorphous materials of all sorts, they were 1% high and 2% for 50 bond lengths, and 1% high and 13% for 53 coordination numbers. No formation energy or thermal conductivity was compared.", "properties": {"density": {"bar": "met", "least_change_taken_as_resolved": "12%"}, "Young's modulus": {"bar": "missed, with an error in a change of 21% (23% among films), against a bar of 11% and 64% for predicting no change", "least_change_taken_as_resolved": "26%"}, "refractive index": {"bar": "missed, with an error in a change of 4.1% among films, against a bar of 3.5% and 19% for predicting no change", "least_change_taken_as_resolved": "7%"}, "dielectric constant κ": {"bar": "missed, with an error in a change of 37% (45% among films), against a bar of 15% and 90% for predicting no change", "least_change_taken_as_resolved": "57%"}, "Tauc gap": {"bar": "missed, with an error in a change of 23%, against a bar of 9% and 39% for predicting no change", "least_change_taken_as_resolved": "26%"}, "mean bond length": {"bar": "missed, with an error in a change of 2.7% among films, against a bar of 2% and 22% for predicting no change", "least_change_taken_as_resolved": "4%"}, "mean coordination number": {"bar": "missed, with an error in a change of 13% (15% among films), against a bar of 10% and 69% for predicting no change", "least_change_taken_as_resolved": "17%"}}}, "atoms_in_the_cell": {"La": 4, "O": 60, "Pb": 11, "Te": 18, "Zn": 7}, "density_g_per_cm3": 6.545, "youngs_modulus_gpa": 47.255, "mean_coordination": 4.65, "mean_bond_length_angstrom": 2.2, "formation_energy_ev_per_atom": -1.518, "static_dielectric_constant": 18.457, "refractive_index": 2.209, "tauc_gap_ev": 3.366, "bulk_modulus_gpa": 40.019, "shear_modulus_gpa": 18.13, "electronic_dielectric_constant": 4.594, "hse06_gap_between_levels_at_gamma_ev": 3.419, "failures": [], "structure_from_the_learned_potential": {"cubic_cell_side_angstrom": 11.845, "positions_angstrom": {"La": [[11.068, 2.325, 10.119], [11.544, 6.329, 8.275], [6.099, 10.597, 11.774], [10.555, 2.621, 2.489]], "O": [[0.449, 1.384, 4.529], [4.92, 10.539, 1.719], [3.607, 6.146, 10.022], [1.508, 0.018, 2.223], [9.925, 5.167, 2.365], [7.132, 8.322, 0.078], [6.605, 6.523, 6.467], [6.089, 3.335, 0.84], [10.595, 4.648, 9.86], [11.669, 2.016, 7.454], [6.542, 6.893, 9.439], [1.56, 10.307, 9.626], [8.868, 9.774, 2.132], [4.835, 4.953, 5.158], [4.727, 8.713, 10.816], [9.853, 0.358, 3.067], [7.529, 0.325, 1.522], [11.05, 4.603, 6.868], [3.21, 2.522, 3.028], [2.975, 7.018, 5.998], [5.971, 10.417, 8.33], [2.692, 1.641, 6.59], [11.784, 3.78, 0.278], [4.872, 3.424, 10.028], [7.042, 5.557, 3.81], [0.804, 3.949, 2.946], [11.763, 0.243, 11.179], [1.607, 1.19, 9.507], [4.131, 11.32, 10.163], [8.182, 3.212, 2.425], [3.777, 0.055, 4.597], [0.422, 6.516, 1.384], [0.871, 6.003, 10.608], [11.414, 8.395, 10.006], [0.65, 6.507, 4.679], [7.757, 3.63, 6.707], [8.873, 2.173, 9.312], [3.161, 10.968, 7.388], [3.197, 6.312, 3.341], [9.763, 1.658, 0.328], [8.51, 8.941, 7.21], [2.03, 9.129, 2.891], [10.046, 7.752, 3.837], [2.201, 5.205, 7.923], [11.258, 8.348, 6.922], [9.139, 6.233, 8.008], [1.881, 7.871, 8.454], [1.206, 9.837, 0.25], [0.172, 10.517, 4.318], [8.258, 11.382, 9.983], [5.185, 2.359, 5.746], [10.165, 2.905, 5.042], [7.536, 1.354, 4.299], [9.482, 10.411, 5.249], [8.341, 0.425, 7.194], [8.7, 4.267, 11.834], [0.131, 11.13, 6.835], [6.46, 1.267, 11.114], [2.926, 4.519, 0.882], [7.344, 8.449, 4.178]], "Pb": [[7.208, 10.38, 6.211], [2.635, 6.845, 1.276], [5.605, 4.089, 7.179], [9.016, 5.276, 5.846], [9.74, 11.284, 0.124], [4.228, 9.768, 3.534], [5.666, 3.071, 3.609], [2.489, 4.21, 10.109], [8.274, 4.603, 9.409], [10.37, 9.974, 8.353], [1.361, 9.117, 5.99]], "Te": [[5.814, 7.205, 11.142], [4.301, 0.729, 6.331], [1.782, 11.771, 10.949], [2.33, 5.622, 4.854], [1.36, 8.545, 10.526], [3.387, 6.673, 8.16], [4.182, 10.039, 8.771], [1.964, 3.122, 1.712], [5.782, 6.593, 4.755], [8.489, 8.059, 2.739], [7.526, 0.898, 8.907], [0.619, 10.217, 2.299], [4.963, 2.368, 11.549], [11.208, 5.555, 11.699], [0.041, 3.134, 5.945], [8.029, 11.626, 3.274], [10.91, 11.806, 5.271], [8.132, 4.938, 1.658]], "Zn": [[8.447, 2.027, 5.888], [9.824, 8.533, 5.641], [7.626, 7.454, 7.965], [7.882, 2.136, 0.575], [1.382, 0.624, 7.641], [2.21, 0.973, 3.868], [11.395, 6.364, 3.114]]}}, "structure_relaxed_by_dft": {"cubic_cell_side_angstrom": 11.845, "positions_angstrom": {"La": [[11.074, 2.325, 10.157], [11.513, 6.351, 8.282], [6.009, 10.81, 11.797], [10.541, 2.577, 2.572]], "O": [[0.385, 1.36, 4.5], [4.872, 10.704, 1.763], [3.574, 6.191, 10.007], [1.441, 11.832, 2.202], [9.897, 4.965, 2.395], [7.066, 8.549, 0.193], [6.595, 6.481, 6.415], [6.045, 4.242, 0.69], [10.602, 4.658, 9.856], [11.666, 2.031, 7.494], [6.717, 6.972, 9.609], [1.695, 10.266, 9.602], [9.065, 9.709, 2.255], [4.928, 4.889, 5.053], [4.774, 8.856, 10.727], [9.896, 0.287, 3.173], [7.695, 0.202, 1.484], [11.07, 4.603, 6.874], [3.162, 2.492, 2.984], [3.015, 6.965, 5.954], [5.957, 10.578, 8.35], [2.65, 1.671, 6.542], [11.825, 3.797, 0.26], [4.78, 3.493, 10.073], [7.078, 5.596, 3.686], [0.795, 3.885, 2.923], [11.715, 0.05, 10.769], [1.713, 1.24, 9.48], [4.093, 11.404, 10.138], [8.05, 3.092, 2.304], [3.727, 0.058, 4.604], [0.364, 6.466, 1.409], [0.806, 6.075, 10.627], [11.428, 8.451, 9.975], [0.66, 6.422, 4.655], [7.722, 3.563, 6.743], [8.896, 2.128, 9.345], [3.148, 11.014, 7.378], [3.2, 6.236, 3.323], [10.033, 1.478, 0.412], [8.468, 8.92, 7.219], [2.054, 9.138, 2.903], [10.012, 7.603, 3.897], [2.213, 5.222, 7.896], [11.23, 8.344, 6.923], [9.125, 6.192, 7.975], [1.876, 7.874, 8.411], [1.126, 9.788, 0.237], [0.164, 10.498, 4.336], [8.1, 11.455, 10.136], [5.148, 2.345, 5.684], [10.134, 2.889, 5.102], [7.562, 1.233, 4.303], [9.46, 10.392, 5.274], [8.261, 0.394, 7.281], [8.799, 4.009, 11.818], [0.131, 11.118, 6.842], [6.54, 1.67, 11.331], [2.905, 4.491, 0.873], [7.369, 8.408, 4.139]], "Pb": [[7.164, 10.363, 6.243], [2.598, 6.814, 1.294], [5.579, 4.078, 7.138], [8.996, 5.213, 5.821], [9.827, 11.097, 0.069], [4.237, 9.812, 3.547], [5.574, 3.013, 3.585], [2.471, 4.212, 10.065], [8.279, 4.582, 9.43], [10.359, 9.983, 8.337], [1.373, 9.115, 6.034]], "Te": [[5.837, 7.378, 11.211], [4.244, 0.743, 6.322], [1.77, 11.775, 10.857], [2.341, 5.572, 4.847], [1.357, 8.545, 10.541], [3.378, 6.694, 8.156], [4.188, 10.093, 8.772], [1.93, 3.085, 1.662], [5.815, 6.563, 4.681], [8.536, 7.994, 2.732], [7.483, 0.938, 8.96], [0.608, 10.17, 2.324], [5.093, 2.835, 11.77], [11.19, 5.55, 11.727], [0.017, 3.125, 5.976], [8.083, 11.513, 3.271], [10.885, 11.779, 5.262], [8.102, 4.819, 1.539]], "Zn": [[8.4, 1.966, 5.895], [9.776, 8.499, 5.644], [7.61, 7.406, 7.956], [8.167, 1.995, 0.53], [1.362, 0.634, 7.632], [2.154, 0.958, 3.849], [11.328, 6.192, 3.145]]}}, "run_times": ["melt and quench on the learned potential PET-MAD-S 1.6 (with VASP's single points, to correct its pressure), 6 runs (100 to 102 atoms): 9,686 to 11,085 s each on 4 vCPUs (AMD EPYC).", "r²SCAN+rVV10 relaxation in VASP, 6 runs (100 to 102 atoms): 1,116 to 7,314 s each on 16 vCPUs (AMD EPYC, Intel Xeon).", "r²SCAN response to a field in VASP, with no result: 11,884 s on 16 vCPUs (AMD EPYC).", "r²SCAN+rVV10 elastic constants in VASP, 6 runs (100 to 102 atoms): 2,637 to 4,667 s each on 16 vCPUs (AMD EPYC, Intel Xeon).", "HSE06 levels in VASP, 4 runs (100 to 102 atoms): 367 to 659 s each on 16 vCPUs (AMD EPYC, Intel Xeon).", "r²SCAN optical spectrum in VASP, 4 runs (100 to 102 atoms): 1,505 to 1,988 s each on 16 vCPUs (AMD EPYC, Intel Xeon).", "r²SCAN response to a field in VASP, 3 runs (100 to 102 atoms): 2,892 to 5,524 s each on 16 vCPUs (AMD EPYC).", "r²SCAN response to a field in VASP (again, by damped steps, as the Born charges had missed their sum rule), 2 runs (100 to 102 atoms): 2,295 to 5,733 s each on 16 vCPUs (AMD EPYC, Intel Xeon).", "r²SCAN+rVV10 force constants in VASP, 3 runs (100 to 102 atoms): 1,653 to 2,044 s each on 16 vCPUs (AMD EPYC, Intel Xeon)."]}